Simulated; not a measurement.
{"formula": "ZrAg", "space_group": "P4/nmm", "property": "relaxed structure and formation energy", "method": {"name": "r²SCAN", "program": "dft", "known_error": "On alloys and other crystals with few anions or none in our tests, it missed measured formation enthalpies by 0.05 eV per atom and volumes by 1.5% on average. Its competing phases and elements may have used any of our builds. Put on one zero, their energies agreed within 0.13 meV per atom in nine of ten, but about one magnetic run in fifty ended in another state."}, "notes": ["DFT took every step of the relaxation. No distortion of lower symmetry was looked for, except any that an order of spins or orbitals brings, so the crystal may be unstable against one.", "The hull is built from a list of measured and predicted phases of these elements, in the same method. Most of those were relaxed by a learned potential and then loosely by DFT, which in a few left the potential's cell as it was.", "In our tests the cohesive energies of 22 transition metals missed by 0.4 eV per atom on average, and a compound carries its elements' errors in proportion.", "The states at the Fermi level are averaged over about 0.1 eV.", "A crystal with this formula and space group has been made, but this one began from another, predicted structure, and needn't have the same arrangement of atoms.", "The formation energy is relative to ω-Zr (lower in r²SCAN than its usual form) and fcc Ag."], "caution": "Some of these results are doubtful; see the notes after them.", "values": {"formation_energy_eV_per_atom": -0.079, "energy_above_hull_meV_per_atom": 44, "cohesive_energy_eV_per_atom": 4.36, "band_gap_eV": 0.0, "states_at_fermi_level_per_eV_per_atom": 0.32, "unenhanced_sommerfeld_coefficient_mJ_per_K2_per_mol_of_atoms": 0.75, "density_g_per_cm3": 8.14, "volume_Å3_per_atom": 20.3, "magnetic_order": "none", "dimensions_of_bonding": 3, "is_polar": false, "nearest_neighbours_Å": {"Ag–Ag": 2.87, "Zr–Ag": 3.06}, "neighbours": {"Zr": "4 Ag at 3.06 Å and 8 Zr (4 at 3.11 and 4 at 3.15 Å) [cuboctahedron]", "Ag": "8 Ag (4 at 2.87 and 4 at 3.15 Å) and 4 Zr at 3.06 Å [cuboctahedron]"}, "lowest_mixture_of_other_formulas": [{"formula": "Zr3Ag4", "space_group": "I4/mmm", "share_of_atoms": 0.7, "formation_energy_eV_per_atom": -0.096, "structure_is_from": "Alexandria"}, {"formula": "Zr2Ag", "space_group": "I4/mmm", "share_of_atoms": 0.3, "formation_energy_eV_per_atom": -0.097, "structure_is_from": "the Materials Project"}], "energy_above_that_mixture_meV_per_atom": 17, "lower_form_from_a_second_start": {"space_group": "P4/nmm", "origin_choice": 2, "cell": {"a": 3.48, "c": 6.607}, "sites": [["Zr", "2c", 0.25, 0.25, 0.1443], ["Ag", "2c", 0.25, 0.25, 0.6128]]}}, "measured": ["Measured: volume 19.85 Å³/atom (diffraction)."], "structure": {"origin_choice": 2, "cell": {"a": 3.15, "c": 8.185}, "sites": [["Zr", "2c", 0.25, 0.25, 0.1326], ["Ag", "2c", 0.25, 0.25, 0.6105]], "relaxed_in": "r²SCAN", "before_relaxation": {"source": "a calculated one from the Alexandria database", "space_group": "P4/nmm", "origin_choice": 2, "cell": {"a": 3.131, "c": 8.43}, "sites": [["Zr", "2c", 0.25, 0.25, 0.1302], ["Ag", "2c", 0.25, 0.25, 0.614]]}}, "notes_on_the_results": {"notes": ["Started from a learned potential's guess instead, DFT relaxes the crystal into another form, with space group P4/nmm and 20.00 Å³ per atom, which is 44 meV per atom lower.", "Neighbours in that form: Zr has 6 Ag (4 at 2.94, 1 at 3.10 and 1 at 3.51 Å) and 8 Zr (4 at 3.11 and 4 at 3.48 Å). Ag has 4 Ag at 2.88 Å and 6 Zr (4 at 2.94, 1 at 3.10 and 1 at 3.51 Å) [4 more Ag at 3.48 Å].", "The other values and the later notes are of the crystal, and not of that form.", "The crystal lies 44 meV per atom above another structure of this formula, a measured one (COD 1509569) in space group P4/nmm too, with much the same sites but 2% smaller in volume. That structure has a formation energy of −0.123 eV per atom and 20.0 Å³ per atom, and is listed with 4 atoms in its primitive cell. On its own mesh of k-points, that structure's gap is zero in r²SCAN.", "No lower state came from starting with parallel spins."]}, "run_times": {"relaxation_and_ground_state": ["The learned potential PET-MAD, first guess at the structure, which DFT may not use (4 atoms): 13 s on 4 vCPUs (AMD EPYC).", "r²SCAN single point, 8 runs (4 atoms): from 5 s (100 k-points, spin-polarised) to 7 s (384 k-points, spin-polarised, light settings) on 4 vCPUs, summing to 50 s.", "r²SCAN relaxation, 3 runs (4 atoms): from 7 s (196 k-points, 5 steps) to 11 s (432 k-points, 6 steps) on 4 vCPUs (AMD EPYC), summing to 27 s.", "r²SCAN relaxation, 2 runs (4 atoms): 9 s (2,700 k-points, 5 steps) and 15 s (2,560 k-points, 8 steps) on 16 vCPUs (AMD EPYC).", "r²SCAN single point with band energies (4 atoms, 588 k-points, bands at 256 k-points): 10 s on 4 vCPUs (AMD EPYC).", "Together these used 13 vCPU-minutes."]}}